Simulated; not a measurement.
{"material": "amorphous Mg₀.₆Hf₀.₄O₁.₄ on monolayer MoS₂", "family": "amorphous insulators on monolayer channels", "design": {"channel": "MoS2", "host": "Mg", "guest": "Hf", "share": 0.4, "nitrogen": 0}, "what": "one periodic stack of amorphous Mg₀.₆Hf₀.₄O₁.₄ and monolayer MoS₂, with two interfaces", "formula": "Hf21Mg31Mo12H8O77S24", "method": "A stack is periodic, with one perfect trigonal prismatic sheet of 12 formula units between the two faces of a film of the insulator. The film was melted and quenched alone by the learned potential PET-MAD, with every mass set to 25 u, and four hydrogens on each face, which extra anions balance (two H₂O in an oxide). Restraints kept it within 21 Å, the anions apart, and each hydrogen on an anion near its face. That potential, with D3's dispersion, laid the sheet on the film and set the stack's height. Then r²SCAN+rVV10 relaxed its atoms for up to about eight steps at Γ, and r²SCAN at one other k-point lined up the sheet and the film's middle by the potentials at their atoms. The insulator's edges are medians over 6 cells of the glass alone, which PET-MAD quenched and r²SCAN relaxed. They are from PBE0 with 1/ε∞ of exact exchange, in one snapshot of PET-MAD's zero-point and 300 K vibrations. The sheet is cut from the 2H crystal, as r²SCAN+rVV10 relaxes that. Its edges are the free sheet's in HSE06, each moved as spin–orbit coupling moves r²SCAN's. The code is our DFT code, but for the crystal, the spin–orbit shifts and the glass's ε∞, which are VASP's.", "check_against_measurements": {"summary": "This method failed its check, against 20 barriers for holes by photoemission on MoS₂ and WS₂ of one or more layers. A change of insulator was 1.31 eV off (root mean square), where 0.5 was allowed and predicting no change gives 1.28. The values were 1.0 eV off, and the worst, one each of TiO₂ and ZnO, 2.5 eV. Three changes of channel on silica were 0.95 eV off, against 0.57. Six conduction edges by internal photoemission were from 0.4 eV too low to 1.4 eV too high. These figures are from before hydrogen was tethered to the anions in the melt. The channel's gap, which the barrier for electrons subtracts, is unchecked, as are the density, the permittivity and the bonds.", "properties": {}}, "caveats": ["The barriers rest on the dipoles of the film's faces, which the potential and the assumed amount of hydrogen set, and the standard errors leave that out. The potential feels no long-range field, and nothing keeps a film unpolarised. So a stack's barriers are for the film's middle, between faces whose own can differ by 2 eV. An insulator that is grown on a sheet may meet it quite differently, and its screening of the sheet's gap isn't included.", "A stack has a gap if r²SCAN gives it over 0.3 eV at its one k-point. The others are averaged in, and the mean is unsound if they are the majority.", "By our own rule, a cell is partly crystallised if its cations' strongest Bragg peak is over half a perfect crystal's. Glassy ones have 0.15 to 0.4 of it, and some lie between.", "The hybrid's gaps of these glasses can miss those of real films by about 2 eV either way. Silica's is 9.9 eV against a measured 8.9 (Afanas'ev and Stesmans, 2000).", "The quick quench leaves defects in some films, such as molecules of water, or silicon with under four anions."], "this_stack": {"electron_barrier_ev": 2.747, "hole_barrier_ev": 1.376, "r2scan_gap_at_one_k_point_ev": 1.532}, "mean_of_all_stacks": {"electron_barrier_ev": 3.024, "hole_barrier_ev": 1.099, "percent_with_a_gap": 100.0}, "partly_crystallised": false, "strongest_bragg_peak_of_the_cations": 0.38, "closest_pair_across_without_hydrogen": {"atoms": "S–O", "angstrom": 2.85}, "hydrogens_on_no_anion": 0, "oxygens_with_two_or_more_hydrogens": 1, "quench_ps": 14.7, "structure_from_learned_potential": {"lattice_angstrom": [[11.0, 0.0, 0.0], [-5.5, 9.526, 0.0], [0.0, 0.0, 24.583]], "sites_fractional": [["Mo", 0.1486, 0.6617, 0.0695], ["S", 0.8159, 0.3276, 0.0064], ["S", 0.8164, 0.3295, 0.1331], ["Mo", 0.3143, 0.9947, 0.0703], ["S", 0.983, 0.6613, 0.0058], ["S", 0.9826, 0.6623, 0.1324], ["Mo", 0.1478, 0.1606, 0.0705], ["S", 0.8166, 0.8291, 0.006], ["S", 0.818, 0.8283, 0.1321], ["Mo", 0.3127, 0.494, 0.0696], ["S", 0.9829, 0.1621, 0.007], ["S", 0.9823, 0.1622, 0.1336], ["Mo", 0.4819, 0.8296, 0.0698], ["S", 0.1476, 0.4946, 0.0063], ["S", 0.1484, 0.4959, 0.1332], ["Mo", 0.4814, 0.328, 0.0705], ["S", 0.1501, 0.9963, 0.0066], ["S", 0.1476, 0.9939, 0.1333], ["Mo", 0.6501, 0.6622, 0.0692], ["S", 0.3138, 0.3279, 0.008], ["S", 0.3144, 0.3286, 0.1333], ["Mo", 0.8171, 0.9953, 0.07], ["S", 0.4813, 0.6629, 0.0069], ["S", 0.4801, 0.6596, 0.1313], ["Mo", 0.6498, 0.1624, 0.07], ["S", 0.3158, 0.8297, 0.0067], ["S", 0.315, 0.8284, 0.1332], ["Mo", 0.8173, 0.4951, 0.0694], ["S", 0.4812, 0.1613, 0.0076], ["S", 0.4819, 0.1616, 0.1336], ["Mo", 0.9837, 0.8283, 0.069], ["S", 0.6486, 0.4933, 0.0069], ["S", 0.6509, 0.4966, 0.1322], ["Mo", 0.9824, 0.3286, 0.07], ["S", 0.6506, 0.9959, 0.0071], ["S", 0.6497, 0.9958, 0.1332], ["Mg", 0.1974, 0.7159, 0.5667], ["Mg", 0.5347, 0.6707, 0.3842], ["O", 0.9152, 0.216, 0.8633], ["Hf", 0.814, 0.4787, 0.5591], ["Mg", 0.8534, 0.4032, 0.7465], ["O", 0.8938, 0.9744, 0.4024], ["Mg", 0.3861, 0.2388, 0.2888], ["Mg", 0.5549, 0.8997, 0.5578], ["O", 0.3929, 0.7608, 0.6025], ["Hf", 0.9028, 0.0548, 0.5886], ["O", 0.2003, 0.8236, 0.6501], ["Hf", 0.7354, 0.0968, 0.7247], ["Mg", 0.6527, 0.7988, 0.7999], ["Hf", 0.8564, 0.7743, 0.3917], ["O", 0.4158, 0.0322, 0.7244], ["Hf", 0.647, 0.5674, 0.7201], ["O", 0.0005, 0.7724, 0.4541], ["O", 0.7098, 0.8915, 0.8717], ["O", 0.9022, 0.9332, 0.651], ["O", 0.9003, 0.3621, 0.5867], ["O", 0.0951, 0.432, 0.2828], ["O", 0.4455, 0.7875, 0.388], ["O", 0.6756, 0.8028, 0.576], ["Hf", 0.8309, 0.1502, 0.3602], ["Hf", 0.4913, 0.0183, 0.3433], ["O", 0.7094, 0.455, 0.7627], ["O", 0.6415, 0.7782, 0.2312], ["O", 0.4054, 0.2642, 0.7814], ["O", 0.9765, 0.3211, 0.7437], ["O", 0.832, 0.3248, 0.342], ["O", 0.6735, 0.6776, 0.4454], ["Hf", 0.4057, 0.8667, 0.6689], ["O", 0.4621, 0.0359, 0.619], ["O", 0.1741, 0.0813, 0.7063], ["O", 0.9251, 0.2311, 0.4844], ["Mg", 0.2554, 0.2697, 0.5544], ["O", 0.0775, 0.0749, 0.8024], ["O", 0.7011, 0.7306, 0.3339], ["Mg", 0.1576, 0.8768, 0.2869], ["Hf", 0.0286, 0.3695, 0.6551], ["O", 0.8355, 0.5657, 0.384], ["O", 0.2343, 0.9146, 0.5356], ["O", 0.2862, 0.2909, 0.3437], ["O", 0.0037, 0.7944, 0.7327], ["Hf", 0.0377, 0.2341, 0.8036], ["Mg", 0.6991, 0.1878, 0.6136], ["O", 0.9944, 0.0061, 0.5295], ["Hf", 0.9889, 0.6931, 0.6648], ["Mg", 0.6999, 0.5048, 0.4529], ["Mg", 0.1803, 0.9296, 0.4229], ["O", 0.8725, 0.1625, 0.6584], ["O", 0.3354, 0.7316, 0.7393], ["O", 0.383, 0.2386, 0.5042], ["O", 0.7717, 0.6058, 0.6549], ["O", 0.7395, 0.0709, 0.5631], ["O", 0.9849, 0.6772, 0.5777], ["Mg", 0.0179, 0.1225, 0.4595], ["O", 0.9245, 0.0731, 0.3005], ["O", 0.6145, 0.9327, 0.6766], ["O", 0.3822, 0.2567, 0.8913], ["O", 0.3898, 0.5867, 0.3112], ["O", 0.6714, 0.0909, 0.4148], ["O", 0.5088, 0.3694, 0.6842], ["O", 0.6948, 0.2057, 0.7885], ["O", 0.531, 0.0405, 0.5101], ["O", 0.0382, 0.6721, 0.2719], ["O", 0.5249, 0.2002, 0.3193], ["O", 0.2335, 0.4147, 0.6844], ["Mg", 0.2481, 0.0713, 0.7886], ["Mg", 0.4983, 0.9237, 0.4469], ["O", 0.3685, 0.9757, 0.41], ["Mg", 0.3952, 0.9014, 0.7888], ["O", 0.9833, 0.5206, 0.687], ["Hf", 0.2143, 0.43, 0.348], ["O", 0.3568, 0.5006, 0.4164], ["Mg", 0.3036, 0.6413, 0.4429], ["Mg", 0.2806, 0.0294, 0.6579], ["Mg", 0.3179, 0.717, 0.3252], ["O", 0.4265, 0.488, 0.568], ["Mg", 0.4097, 0.399, 0.8354], ["O", 0.2387, 0.4085, 0.8041], ["Hf", 0.0874, 0.0869, 0.3418], ["O", 0.5222, 0.4236, 0.2571], ["O", 0.7512, 0.7806, 0.7367], ["O", 0.5161, 0.585, 0.7861], ["O", 0.5866, 0.0979, 0.9013], ["Mg", 0.352, 0.5668, 0.6197], ["Mg", 0.9954, 0.5867, 0.4381], ["Mg", 0.2965, 0.2725, 0.6817], ["O", 0.6629, 0.0135, 0.3139], ["Mg", 0.0308, 0.8481, 0.5285], ["Mg", 0.7458, 0.9051, 0.2882], ["Hf", 0.4093, 0.0968, 0.5466], ["Mg", 0.7311, 0.1732, 0.49], ["Mg", 0.6759, 0.363, 0.3571], ["O", 0.194, 0.3241, 0.49], ["Mg", 0.4161, 0.0989, 0.8913], ["O", 0.6801, 0.5429, 0.534], ["Hf", 0.3456, 0.3065, 0.4322], ["O", 0.6269, 0.2974, 0.5752], ["O", 0.8318, 0.4379, 0.4835], ["Mg", 0.6868, 0.8012, 0.657], ["Mg", 0.9829, 0.5112, 0.3214], ["Mg", 0.5556, 0.6092, 0.274], ["O", 0.0796, 0.2541, 0.5914], ["O", 0.5902, 0.9387, 0.7909], ["O", 0.1496, 0.5763, 0.3755], ["O", 0.5271, 0.5478, 0.8951], ["O", 0.5422, 0.3702, 0.4111], ["O", 0.3282, 0.1944, 0.6101], ["O", 0.8623, 0.0519, 0.7662], ["O", 0.2015, 0.0717, 0.2803], ["Mg", 0.525, 0.3908, 0.6009], ["Hf", 0.9681, 0.953, 0.7311], ["Hf", 0.7085, 0.0813, 0.8529], ["Hf", 0.5789, 0.6556, 0.5222], ["O", 0.1404, 0.585, 0.4922], ["O", 0.161, 0.5204, 0.5982], ["O", 0.4988, 0.6218, 0.681], ["Hf", 0.5525, 0.2487, 0.7417], ["O", 0.0486, 0.2501, 0.3804], ["O", 0.3115, 0.9739, 0.8347], ["Hf", 0.0701, 0.3894, 0.5259], ["O", 0.1792, 0.1073, 0.4219], ["O", 0.0484, 0.8784, 0.3523], ["O", 0.3378, 0.885, 0.2956], ["O", 0.4746, 0.7558, 0.495], ["O", 0.7055, 0.253, 0.689], ["Hf", 0.346, 0.5567, 0.7447], ["H", 0.0649, 0.372, 0.2514], ["H", 0.0408, 0.6449, 0.2349], ["H", 0.5928, 0.8055, 0.2063], ["H", 0.578, 0.4174, 0.2284], ["H", 0.3585, 0.2758, 0.9268], ["H", 0.5602, 0.5125, 0.9244], ["H", 0.5144, 0.6204, 0.9117], ["H", 0.7679, 0.8874, 0.9]]}, "structure_after_r2scan": {"lattice_angstrom": [[11.0, 0.0, 0.0], [-5.5, 9.526, 0.0], [0.0, 0.0, 24.583]], "sites_fractional": [["Mo", 0.0995, 0.6147, 0.0731], ["S", 0.7667, 0.2805, 0.0088], ["S", 0.7655, 0.2819, 0.1364], ["Mo", 0.2658, 0.9482, 0.0737], ["S", 0.9342, 0.6148, 0.0087], ["S", 0.9319, 0.6141, 0.136], ["Mo", 0.0978, 0.1136, 0.0747], ["S", 0.7656, 0.7816, 0.0092], ["S", 0.7684, 0.7812, 0.1359], ["Mo", 0.2653, 0.4485, 0.0745], ["S", 0.9328, 0.1142, 0.0101], ["S", 0.9307, 0.114, 0.1377], ["Mo", 0.4327, 0.782, 0.0738], ["S", 0.0996, 0.4475, 0.01], ["S", 0.0977, 0.448, 0.1373], ["Mo", 0.4315, 0.2807, 0.0738], ["S", 0.1005, 0.9501, 0.0099], ["S", 0.0978, 0.9456, 0.1374], ["Mo", 0.5995, 0.6153, 0.0732], ["S", 0.2627, 0.281, 0.0123], ["S", 0.2655, 0.2811, 0.1383], ["Mo", 0.7656, 0.9478, 0.0734], ["S", 0.431, 0.6148, 0.0106], ["S", 0.4333, 0.6149, 0.1374], ["Mo", 0.5992, 0.1157, 0.0726], ["S", 0.2666, 0.7822, 0.01], ["S", 0.2653, 0.7811, 0.1373], ["Mo", 0.7673, 0.4478, 0.0721], ["S", 0.4313, 0.1147, 0.0098], ["S", 0.433, 0.1149, 0.1372], ["Mo", 0.9332, 0.7811, 0.0722], ["S", 0.5977, 0.4468, 0.0099], ["S", 0.6019, 0.4485, 0.1354], ["Mo", 0.9321, 0.2809, 0.0734], ["S", 0.5989, 0.9479, 0.0096], ["S", 0.5998, 0.951, 0.1361], ["Mg", 0.2112, 0.7273, 0.5668], ["Mg", 0.5485, 0.6872, 0.3822], ["O", 0.9299, 0.2101, 0.8635], ["Hf", 0.8194, 0.496, 0.5651], ["Mg", 0.8719, 0.4096, 0.75], ["O", 0.9084, 0.989, 0.4008], ["Mg", 0.3967, 0.2589, 0.2893], ["Mg", 0.5681, 0.9238, 0.5573], ["O", 0.4107, 0.7744, 0.6017], ["Hf", 0.9029, 0.0602, 0.5885], ["O", 0.2176, 0.831, 0.6488], ["Hf", 0.7554, 0.1063, 0.7249], ["Mg", 0.6738, 0.8121, 0.7938], ["Hf", 0.8709, 0.7898, 0.3891], ["O", 0.4253, 0.0368, 0.7245], ["Hf", 0.6617, 0.5671, 0.7153], ["O", 0.0107, 0.7885, 0.454], ["O", 0.7158, 0.886, 0.8706], ["O", 0.919, 0.9401, 0.6485], ["O", 0.9055, 0.379, 0.5915], ["O", 0.1046, 0.4484, 0.2831], ["O", 0.4663, 0.8106, 0.3852], ["O", 0.7081, 0.8372, 0.5738], ["Hf", 0.8426, 0.1717, 0.3566], ["Hf", 0.504, 0.0366, 0.3408], ["O", 0.7275, 0.4626, 0.761], ["O", 0.6287, 0.798, 0.2307], ["O", 0.4445, 0.2437, 0.8044], ["O", 0.985, 0.3147, 0.7437], ["O", 0.8433, 0.3443, 0.3373], ["O", 0.6918, 0.6983, 0.4419], ["Hf", 0.4223, 0.8747, 0.6696], ["O", 0.4772, 0.0459, 0.6172], ["O", 0.192, 0.092, 0.7041], ["O", 0.9387, 0.2506, 0.4842], ["Mg", 0.2101, 0.2085, 0.5475], ["O", 0.0965, 0.0765, 0.8], ["O", 0.7153, 0.7466, 0.3302], ["Mg", 0.1736, 0.8967, 0.2853], ["Hf", 0.0388, 0.3773, 0.6547], ["O", 0.8528, 0.5805, 0.3835], ["O", 0.2476, 0.9277, 0.5334], ["O", 0.2968, 0.3091, 0.3445], ["O", 0.0228, 0.8024, 0.7315], ["Hf", 0.0522, 0.231, 0.803], ["Mg", 0.7048, 0.2056, 0.614], ["O", 0.024, 0.0324, 0.5304], ["Hf", 0.0096, 0.6977, 0.6654], ["Mg", 0.719, 0.5243, 0.453], ["Mg", 0.1929, 0.9458, 0.4227], ["O", 0.8898, 0.1662, 0.6584], ["O", 0.3547, 0.7334, 0.7375], ["O", 0.3971, 0.2555, 0.5049], ["O", 0.7897, 0.5931, 0.6508], ["O", 0.7515, 0.0944, 0.5637], ["O", 0.001, 0.6919, 0.5779], ["Mg", 0.0264, 0.1413, 0.4556], ["O", 0.9374, 0.0898, 0.2983], ["O", 0.6305, 0.9414, 0.6767], ["O", 0.3843, 0.272, 0.9002], ["O", 0.3981, 0.6014, 0.3108], ["O", 0.6878, 0.1198, 0.4117], ["O", 0.4963, 0.3636, 0.6993], ["O", 0.7202, 0.2159, 0.7901], ["O", 0.5498, 0.0643, 0.5068], ["O", 0.0549, 0.6917, 0.2715], ["O", 0.5356, 0.2193, 0.3185], ["O", 0.2457, 0.4249, 0.6804], ["Mg", 0.2624, 0.0628, 0.7849], ["Mg", 0.5207, 0.9488, 0.4441], ["O", 0.3805, 0.9904, 0.4075], ["Mg", 0.4042, 0.8972, 0.7901], ["O", 0.0083, 0.5311, 0.6926], ["Hf", 0.2236, 0.4481, 0.3487], ["O", 0.369, 0.5201, 0.4166], ["Mg", 0.3228, 0.6659, 0.443], ["Mg", 0.2997, 0.0399, 0.6567], ["Mg", 0.3309, 0.7357, 0.3252], ["O", 0.446, 0.5311, 0.5571], ["Mg", 0.4269, 0.403, 0.8371], ["O", 0.2571, 0.4028, 0.7993], ["Hf", 0.0997, 0.1037, 0.341], ["O", 0.5329, 0.4427, 0.2578], ["O", 0.7669, 0.7813, 0.7314], ["O", 0.5362, 0.5907, 0.7835], ["O", 0.5998, 0.1163, 0.8988], ["Mg", 0.3644, 0.5777, 0.6166], ["Mg", 0.0095, 0.6022, 0.4423], ["Mg", 0.2998, 0.2794, 0.6724], ["O", 0.6759, 0.0342, 0.3105], ["Mg", 0.0436, 0.86, 0.529], ["Mg", 0.7561, 0.922, 0.2863], ["Hf", 0.4237, 0.1073, 0.5456], ["Mg", 0.7489, 0.2092, 0.4888], ["Mg", 0.6872, 0.3793, 0.3571], ["O", 0.2054, 0.3312, 0.4894], ["Mg", 0.4368, 0.1318, 0.8767], ["O", 0.6896, 0.56, 0.5311], ["Hf", 0.3578, 0.3261, 0.4322], ["O", 0.6293, 0.3109, 0.5741], ["O", 0.8433, 0.4544, 0.4875], ["Mg", 0.6996, 0.8099, 0.6559], ["Mg", 0.9942, 0.5358, 0.3243], ["Mg", 0.5629, 0.6272, 0.2726], ["O", 0.085, 0.2627, 0.5898], ["O", 0.6032, 0.9473, 0.7904], ["O", 0.1654, 0.5979, 0.3761], ["O", 0.5443, 0.5627, 0.8924], ["O", 0.5564, 0.3908, 0.4121], ["O", 0.3333, 0.2008, 0.6053], ["O", 0.8734, 0.0461, 0.7663], ["O", 0.2142, 0.091, 0.2788], ["Mg", 0.5094, 0.3958, 0.5652], ["Hf", 0.9842, 0.9584, 0.7279], ["Hf", 0.7197, 0.0874, 0.8532], ["Hf", 0.6048, 0.691, 0.5186], ["O", 0.159, 0.6006, 0.4925], ["O", 0.1712, 0.5321, 0.5977], ["O", 0.5157, 0.6248, 0.6765], ["Hf", 0.5678, 0.2553, 0.7446], ["O", 0.057, 0.2652, 0.3795], ["O", 0.3154, 0.964, 0.8358], ["Hf", 0.0897, 0.4032, 0.5262], ["O", 0.1932, 0.1249, 0.4215], ["O", 0.0644, 0.8959, 0.351], ["O", 0.3536, 0.9028, 0.2921], ["O", 0.4988, 0.7874, 0.4922], ["O", 0.7191, 0.2576, 0.6906], ["Hf", 0.3664, 0.5586, 0.7416], ["H", 0.0512, 0.3686, 0.2598], ["H", 0.0689, 0.6586, 0.2371], ["H", 0.5619, 0.8262, 0.2208], ["H", 0.5965, 0.4343, 0.2333], ["H", 0.3348, 0.2706, 0.9325], ["H", 0.558, 0.5313, 0.9275], ["H", 0.5898, 0.6643, 0.8928], ["H", 0.7898, 0.8941, 0.8939]]}, "definitions": "The barrier for holes is the channel's valence edge less the insulator's, and that for electrons is the insulator's conduction edge less the channel's. By our own rule, the glass's valence edge passes over one filled level for every 20 anions, which in oxides usually puts it 0.2 to 0.7 eV under the highest, and with nitrogen can put it further. Its conduction edge passes over up to as many empty levels that are spread over fewer than ten atoms.", "run_times": ["r²SCAN and HSE06 on the channel in our DFT code, 2 runs (3 to 12 atoms): 8 to 30 s each on 16 vCPUs (AMD EPYC, Intel Xeon).", "melt, quench and vibrations of the glass with PET-MAD, 6 runs (113 atoms): 3,678 to 3,972 s each on 4 vCPUs (AMD EPYC).", "r²SCAN relaxation of the glass in our DFT code, 6 runs (113 atoms): 161 to 482 s each on 16 vCPUs (AMD EPYC, Intel Xeon).", "levels of the glass in our DFT code, once with HSE06 and twice with dielectric-dependent PBE0, 6 runs (113 atoms): 420 to 601 s each on 16 vCPUs (AMD EPYC).", "melt and quench of the film with PET-MAD, 16 runs (137 atoms): 1,039 to 3,076 s each on 4 vCPUs (AMD EPYC, Intel Xeon).", "relaxation of the sheet on the film with PET-MAD and D3, 16 runs (173 atoms): 224 to 671 s each on 4 vCPUs (AMD EPYC, Intel Xeon).", "r²SCAN+rVV10 relaxation of the stack in our DFT code, 16 runs (173 atoms): 75 to 170 s each on 16 vCPUs (AMD EPYC, Intel Xeon)."]}